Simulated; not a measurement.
{"material": "amorphous Al₆₀La₄₀ oxynitride with 44% N", "nominal_atomic_percent": {"Al": 26.91, "La": 17.94, "N": 24.26, "O": 30.88}, "how_its_cells_were_made": "The learned potential PET-MAD-S 1.6 cooled 6 melts of about 97 atoms (starting temperature 3300 to 4000 K) at 73 to 87 K/ps, with its pressure corrected to DFT's, to 45% of their starting temperature, and then to 300 K in a few ps. VASP, in r²SCAN+rVV10 without spin, then relaxed each glass's atoms and volume at 0 K. Springs kept the hot anions from pairing. So fast a quench leaves more disorder than a real glass has, and the composition may really crystallise or unmix.", "cell": "Number 2 of 6. One cell's values scatter about the glass's.", "atoms_in_the_cell": {"Al": 26, "La": 17, "N": 23, "O": 30}, "structure": {"method": "A learned potential's quench, last relaxed in r²SCAN+rVV10 by our DFT code.", "cubic_cell_side_angstrom": 11.075, "positions_angstrom": {"Al": [[1.35, 1.66, 2.22], [5.82, 7.37, 0.5], [4.09, 11.02, 6.38], [4.63, 0.87, 3.15], [2.3, 0.98, 9.21], [3.3, 7.13, 2.6], [8.45, 3.0, 9.11], [1.36, 2.88, 5.17], [2.65, 2.89, 10.77], [8.86, 0.04, 7.86], [10.4, 6.85, 10.95], [1.35, 8.85, 9.51], [4.87, 2.47, 5.59], [0.63, 5.7, 3.91], [0.68, 4.64, 1.61], [6.06, 5.69, 2.75], [5.49, 4.64, 10.62], [7.02, 10.16, 10.09], [11.0, 2.24, 8.06], [2.5, 10.42, 3.78], [8.09, 8.41, 1.34], [7.07, 2.84, 3.56], [8.04, 7.92, 9.22], [7.36, 1.14, 6.3], [7.34, 0.21, 1.74], [0.17, 4.21, 9.58]], "La": [[4.87, 8.42, 8.28], [5.51, 1.74, 8.92], [9.73, 0.43, 3.82], [5.55, 8.83, 3.73], [10.12, 0.31, 10.82], [3.89, 10.32, 0.29], [10.53, 6.47, 7.52], [2.65, 6.36, 10.69], [1.02, 10.52, 6.8], [2.56, 7.48, 5.61], [3.54, 4.04, 3.17], [6.35, 5.84, 6.34], [8.71, 6.77, 3.83], [9.63, 3.74, 5.55], [8.51, 4.01, 0.93], [0.41, 8.63, 2.27], [3.0, 4.28, 7.42]], "N": [[0.73, 8.07, 11.05], [5.32, 2.44, 3.75], [3.12, 2.89, 5.37], [10.86, 5.04, 0.1], [7.0, 3.73, 10.07], [1.3, 2.62, 9.31], [5.58, 0.95, 6.45], [8.63, 9.94, 2.3], [4.51, 6.24, 3.72], [7.13, 8.47, 10.8], [5.37, 10.47, 9.48], [0.98, 4.74, 5.43], [7.44, 4.64, 3.46], [1.85, 3.2, 1.34], [7.88, 1.59, 8.04], [2.75, 8.71, 3.3], [9.49, 6.94, 9.41], [1.81, 6.0, 2.37], [5.61, 10.82, 2.13], [6.8, 7.26, 2.1], [9.97, 3.78, 8.2], [3.52, 1.34, 10.49], [3.5, 9.29, 6.46]], "O": [[3.05, 8.38, 9.67], [5.42, 4.75, 1.35], [0.21, 0.4, 1.72], [2.91, 0.75, 7.55], [9.53, 7.33, 1.41], [3.96, 11.04, 4.57], [7.98, 1.83, 2.33], [4.17, 7.73, 1.15], [0.56, 2.19, 3.73], [8.41, 9.78, 8.93], [0.02, 7.31, 4.34], [2.84, 0.68, 2.54], [1.4, 10.61, 9.64], [1.29, 5.45, 8.81], [8.68, 10.91, 6.11], [4.0, 6.35, 7.04], [3.81, 4.11, 10.09], [6.95, 7.39, 7.96], [7.98, 2.13, 4.96], [0.85, 10.45, 4.45], [9.48, 2.47, 10.55], [0.8, 8.49, 7.82], [0.35, 2.01, 6.36], [7.72, 0.32, 0.01], [10.47, 0.55, 8.33], [10.51, 4.78, 2.95], [6.95, 7.68, 4.99], [5.24, 6.36, 10.23], [5.33, 3.71, 6.82], [8.82, 5.73, 6.0]]}}, "density": {"method": "The volume that VASP's r²SCAN+rVV10 gave after the learned potential's quench.", "known_error": "It was 4% from the measured density (root mean square) in 45 oxide glasses and dense films.", "g_per_cm3": 4.72}, "thermal_conductivity": {"method": "Calculated by the harmonic theory of Allen and Feldman, in r²SCAN+rVV10 without spin, by our plane-wave PAW DFT code. That relaxed the cell's atoms again at its volume, to 0.003 eV/Å, and found its force constants by perturbation theory, at 500 eV and Γ. They were interpolated to 4×4×4 wavevectors, with the long-ranged forces of the Born charges. A mode's diffusivity sums its couplings to the others by the heat flux, and we gave that sum's delta function a Gaussian's standard deviation of 1.3 meV, which is four spacings of the lower half of the modes. The modes have Bose–Einstein statistics, and the structure is frozen at every temperature. Anharmonicity, the long free paths of sound waves, any electrons' heat and a film's interfaces are left out.", "known_error": "It usually reads low, and it failed its check on films. For about 55 bulk oxide glasses at room temperature, it gave a median 0.8 of the measured value, and 0.65 to 1.1 for eight in ten. About a quarter of those were measured as diffusivities, which we multiplied by our own heat capacities. For 19 oxide and nitride films the median was 0.8 too, but that range was 0.5 to 1.6, and it predicted the changes between one laboratory's films no better than assuming none. In–Zn and In–Ga–Zn oxides read 0.45 to 0.75, and no oxide of Hf or Zr could be checked. Other temperatures are nearly unchecked, and the cold values can be much lower still, as Si₃N₄'s was at 100 K.", "at_300_k_w_per_m_k": 0.829, "along_x_y_and_z_at_300_k_w_per_m_k": [0.819, 0.901, 0.767], "by_temperature_w_per_m_k": {"100 K": 0.355, "150 K": 0.533, "200 K": 0.666, "250 K": 0.761, "300 K": 0.829, "400 K": 0.913, "500 K": 0.96, "600 K": 0.989}}, "dielectric_response": {"method": "Perturbation theory in r²SCAN+rVV10 by our DFT code, on a shifted 2×2×2 mesh, with the ions' part from the harmonic modes at Γ. One soft mode can dominate that part in a cell.", "known_error": "These weren't themselves checked against measurements. In 356 oxide cells both constants were a median 2% above those of a method in VASP, whose static constant erred by about 25% against measured oxides. That one was 1.6 to 1.8 times too high for five of nine films with much La or Zr, and only 0.4 to 0.6 of the four highest measured constants, those of Nb₂O₅, SrTa₂O₆, LaLuO₃ and a bismuth borate.", "electronic_dielectric_constant": 4.35, "static_dielectric_constant": 19.3, "mean_born_charges_e": {"Al": 2.51, "La": 3.98, "N": -2.7, "O": -2.36}}, "run_times": ["r²SCAN+rVV10 relaxation, perturbation theory with a field and Allen–Feldman sums in our DFT code (96 atoms): 501 s on 16 vCPUs (AMD EPYC)."]}